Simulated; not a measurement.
{"formula": "Cs2HfI6", "space_group": "Fm-3m", "property": "surface energy and band edges", "of": {"face": "(1 1 0)", "termination": "half a plane of I, with Cs2HfI2 at 2.01 Å beneath it as cut"}, "method": {"name": "r²SCAN+rVV10 on a slab, with HSE06 for the band edges that are marked so", "program": "dft", "known_error": "In our tests on ten faces, ionisation energies were on average 0.4 eV off in HSE06 and 0.8 in r²SCAN, and up to 1.1 and 1.7 too low (MgO), and seven faces' affinities 0.3 and 0.4 eV off on average, and up to 0.9 and 1.2; the surface energy is untested."}, "notes": ["The cut leaves half of one plane on each side, and a face that ends in a whole plane can have very different values.", "The cut breaks 12.7 Cs–I (4.09 Å) bonds per nm², for the two new faces together.", "The slab is bare and stoichiometric. A learned potential (PET-OMat) chose its cut and starting positions, from which r²SCAN+rVV10 relaxed it, with its middle held. A reconstruction may have been missed.", "The remaining notes are on the crystal's structure and ground state.", "The gap of a halide in r²SCAN+rVV10 is typically 25 to 35% too narrow, by our tests.", "With spin–orbit coupling a gap in r²SCAN+rVV10 is usually too narrow, so it needn't be nearer the real one than the gap without."], "values": {"surface_energy_J_per_m2": 0.17, "ionisation_energy_eV": 6.13, "electron_affinity_eV": 3.72, "ionisation_energy_hse06_eV": 6.49, "electron_affinity_hse06_eV": 3.46, "gap_at_face_eV": 2.41, "tensile_surface_stress_averaged_over_directions_N_per_m": 0.0, "outer_atoms_move_out_from_slab_middle_A": {"I": -0.02}}, "structure": {"cell": {"a": 11.579}, "sites": [["Cs", "8c", 0.25, 0.25, 0.25], ["Hf", "4a", 0, 0, 0], ["I", "24e", 0.2456, 0, 0]], "relaxed_in": "r²SCAN+rVV10", "starting_structure": "a measured one from the Crystallography Open Database", "slab": {"atoms": 45, "thickness_A": 20.5, "surface_cell": {"a": 8.19, "b": 11.58, "gamma": 90.0}}}, "ground_state": {"method": "r²SCAN+rVV10", "program": "dft", "energy_above_hull_meV_per_atom": 0, "magnetic_order": "none"}, "notes_on_the_results": {"notes": ["The values leave out spin–orbit coupling, which takes the crystal's gap from 2.41 to 2.19 eV, and can move both band edges."]}, "run_times": {"this_property": ["The learned potential PET-OMat, first guess at the structure, which DFT may not use (9 atoms): 8 s on 4 vCPUs (Intel Xeon).", "The learned potential PET-OMat, screening and relaxations of candidate slabs, 3 runs (at most 128 atoms): from 47 s (1 face) to 2.6 min (7 faces) on 16 vCPUs, summing to 5.3 min.", "r²SCAN+rVV10 relaxation in a fixed cell, 6 runs (cell with vacuum): from 14 s (18 atoms, 4 k-points, 5 steps) to 68 s (54 atoms, 2 k-points, 5 steps) on 16 vCPUs (AMD EPYC), summing to 3.5 min.", "r²SCAN+rVV10 single point, 7 runs: from 9 s (9 atoms, 36 k-points) to 50 s (27 atoms, 4 k-points, cell with vacuum) on 4 vCPUs (AMD EPYC), summing to 3.1 min.", "r²SCAN+rVV10 single point, 5 runs (cell with vacuum): from 19 s (27 atoms, 6 k-points) to 74 s (54 atoms, 9 k-points) on 16 vCPUs (AMD EPYC), summing to 2.9 min.", "r²SCAN+rVV10 single point with band energies, 3 runs (cell with vacuum): from 24 s (27 atoms, 9 k-points, bands at 7 k-points) to 1.9 min (54 atoms, 9 k-points, bands at 9 k-points) on 16 vCPUs (AMD EPYC), summing to 3.7 min.", "r²SCAN+rVV10 single point with band energies, 2 runs (9 atoms, bands at 1 k-point): 6 s (3×3×3 k-mesh) and 6 s (16 k-points) on 4 vCPUs.", "HSE06 single point with band energies (9 atoms, 3×3×3 k-mesh, bands at 2 k-points): 15 s on 16 vCPUs (AMD EPYC).", "HSE06 single point, 3 runs (cell with vacuum): from 27 s (18 atoms, 4 k-points) to 2.4 min (36 atoms, 2 k-points) on 16 vCPUs (AMD EPYC), summing to 4.4 min.", "Together these used 5.6 vCPU-hours.", "These runs were for 3 cuts of its faces together."]}}